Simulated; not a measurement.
{"formula": "Rb2PtTeSe", "space_group": "Imm2", "property": "band gap", "method": {"name": "HSE06, without phonons or spin–orbit coupling, but for the values that name the coupling", "program": "dft", "known_error": "In our tests on nine compounds of Pd, Pt or Ir without moments, none an oxide, fluoride or chloride, HSE06 missed the measured gap by 0.3 eV on average, either way."}, "notes": ["HSE06's band edges were sought on its k-mesh, at points where the ground state's bands lie at or near their edges, and where its own levels pointed to a narrower gap. So a place that symmetry doesn't fix is usually taken from those bands, and is only rough.", "The change that spin–orbit coupling makes to the gap is from HSE06 made self-consistent with it.", "Coordinates of k are in the reciprocal axes of the conventional cell."], "values": {"band_gap_eV": 1.87, "gap_type": "indirect", "valence_top_at": "near k = (0.48, 0, 0)", "conduction_bottom_at": "near k = (0.26, 0.07, 0.49)", "least_direct_gap_eV": 2.46, "least_direct_gap_at": "near k = (0.23, 0.04, 0.48)", "band_gap_with_spin_orbit_eV": 1.81, "least_direct_gap_with_spin_orbit_eV": 2.29}, "structure": {"cell": {"a": 3.887, "b": 10.382, "c": 7.817}, "sites": [["Rb", "4d", 0, 0.1979, 0], ["Pt", "2a", 0, 0, 0.4746], ["Te", "2b", 0, 0.5, 0.1999], ["Se", "2b", 0, 0.5, 0.7686]], "relaxed_in": "r²SCAN+rVV10", "starting_structure": "a calculated one from the Open Quantum Materials Database"}, "ground_state": {"method": "r²SCAN+rVV10", "program": "dft", "energy_above_hull_meV_per_atom": 16, "band_gap_eV": 1.19, "band_gap_with_spin_orbit_eV": 1.13, "magnetic_order": "none"}, "run_times": {"this_property": ["HSE06 single point with band energies, 2 runs (5 atoms): 8 s (45 k-points, bands at 3 k-points) and 19 s (135 k-points, bands at 9 k-points) on 16 vCPUs (AMD EPYC).", "HSE06+SOC single point with band energies (5 atoms, 45 k-points, bands at 3 k-points): 85 s on 16 vCPUs (AMD EPYC).", "Together these used 30 vCPU-minutes."]}}